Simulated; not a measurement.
{"formula": "AgVP2Se6", "space_group": "P1", "property": "refractive index and optical absorption", "method": {"name": "r²SCAN+rVV10 by independent particles, moved to HSE06's gap, without excitons, local fields, phonons or spin–orbit coupling", "program": "dft", "known_error": "We have no test on magnets, and in our tests on 54 other crystals with direct gaps over 1.2 eV, it missed the refractive index measured below the gap by 3% on average."}, "notes": ["HSE06 can open a false gap in a magnetic chalcogenide, pnictide or intermetallic compound of V, Cr, Fe, Co or Ni that is really a metal, or make a real gap far too wide: in one of our tests three times the measured one.", "The onsets share the error of HSE06's gap. In our tests on 44 magnetic insulators of 3d metals, HSE06 missed the measured gap, mostly an edge of absorption, by 0.7 eV on average, and was usually too wide.", "Coordinates of k are in the reciprocal axes of the conventional cell.", "The remaining notes are on the crystal's structure and ground state.", "Without a U, the gap in r²SCAN+rVV10 of a compound with moments on an open d shell can be several times too narrow.", "r²SCAN+rVV10 can choose the wrong magnetic order, or give one to a crystal that really has none."], "caution": "Some of these results are doubtful; see the notes after them.", "values": {"refractive_index_at_long_wavelengths": 2.89, "electronic_permittivity": 8.33, "refractive_index_at_589_nm": 3.02, "refractive_index_at_589_nm_by_polarisation": {"nearly perpendicular to the ab plane": 2.5, "at 55° from b": 3.07, "at 26° from a": 3.42}, "birefringence_at_long_wavelengths": 0.494, "birefringence_at_589_nm": 0.912, "abbe_number": null, "onset_of_direct_absorption_at_1_per_μm_eV": 1.57, "onset_above_band_gap_eV": 0.04, "onset_of_direct_absorption_at_10_per_μm_eV": 2.83, "direct_absorption_at_589_nm_per_μm": 4.5, "efficiency_of_an_ideal_solar_cell_0.5_μm_thick_by_direct_absorption_percent": 29.7}, "structure": {"cell": {"a": 6.316, "b": 6.317, "c": 7.021, "alpha": 81.93, "beta": 73.29, "gamma": 60.96}, "sites": [["Ag", "1a", 0, 0, 0], ["V", "1a", 0.6994, 0.7004, 0.9999], ["P", "1a", 0.3045, 0.3453, 0.1646], ["P", "1a", 0.3993, 0.3553, 0.8365], ["Se", "1a", 0.0801, 0.3854, 0.7495], ["Se", "1a", 0.307, 0.9991, 0.2554], ["Se", "1a", 0.4654, 0.6709, 0.7555], ["Se", "1a", 0.5928, 0.3883, 0.2456], ["Se", "1a", 0.7404, 0.0045, 0.7372], ["Se", "1a", 0.9215, 0.6569, 0.2596]], "relaxed_in": "r²SCAN+rVV10", "starting_structure": "a measured one from the Crystallography Open Database"}, "ground_state": {"method": "r²SCAN+rVV10", "program": "dft", "energy_above_hull_meV_per_atom": 0, "magnetic_order": "ferromagnetic", "kind_of_order_is_decided_in_this_method": false}, "notes_on_the_results": {"notes": ["Every transition is moved up by 0.94 eV, which makes the least direct gap 1.57 eV, as in HSE06. The band gap in HSE06 is 1.53 eV, and without a phonon or the flip of a spin nothing is absorbed between the two.", "The transition across r²SCAN+rVV10's least direct gap, at a point near k = (0.46, 0.55, 0.21), is weak: its Kane energy 2|p|²/m is 0.11 eV, as a mean over polarisations. The first transition at that point whose mean Kane energy is 1 eV or more lies 1.46 eV higher.", "The polarisations' onsets lie close together: their spread, from where one reaches 1 per μm to where all do, is 0.07 eV.", "Up to 9 eV, the mean ε₂, smoothed, has 5 peaks, of which the lowest in energy and the most prominent are 2.6 at 1.8 eV, 6.5 at 3.4 eV, 9.5 at 4.2 eV and 9.8 at 5.6 eV.", "Light of 589 nm lies above the direct gap, so the index there is the real part of a complex one, which we haven't tested and which can change fast with the wavelength. The mean index rises by 0.0487 from 656 to 486 nm, for an Abbe number of 41.6, which doesn't count, since the crystal absorbs at or near those wavelengths.", "Sunlight (AM1.5G) offers 28.0 mA/cm² above the band gap of 1.53 eV, of which a film 500 nm thick on a mirror, with no reflection at its front, absorbs 26.3. With only the radiative loss of a perfect absorber with that gap, a film's efficiency would be 29.7%. That is as uncertain as the absorption near the edge.", "The shift exceeds the gap that it corrects, so the strength of the absorption near the edge is uncertain. Where that absorption is strong, the index is uncertain too, even at long wavelengths. In a magnet one shift for all transitions is crude, and those within an ion's own shell, which colour many such crystals, are missing. Local fields would lower the index and the absorption most for light polarised perpendicular to its layers. In our tests on four layered semiconductors, that index less the one within the layers was 0.2 to 0.6 too high, so a large birefringence may be half the real one, and a small one many times too small or of the wrong sign.", "The remaining notes are on the crystal's structure and ground state.", "The crystal's relaxation began in space group C2 with 10 atoms in the primitive cell, and didn't keep that symmetry."]}, "run_times": {"this_property": ["HSE06 single point with band energies (10 atoms, 40 k-points, bands at 10 k-points, spin-polarised): 4.8 min on 16 vCPUs (AMD EPYC).", "r²SCAN+rVV10 single point with independent-particle optics, 2 runs (10 atoms, 180 k-points, spin-polarised): 73 s (1 k-point for the optics, 21 empty bands) and 16 min (49 empty bands) on 16 vCPUs (AMD EPYC).", "Together these used 5.7 vCPU-hours."]}}